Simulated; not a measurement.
{"formula": "Mg3Sb2", "space_group": "P-3m1", "property": "a structure, formation energy and energy above competing phases from up to four learned potentials", "method": {"name": "a look by learned potentials, starting from the crystal as relaxed in r²SCAN+rVV10", "program": "UPET 0.3.1; MACE 0.3.16; ASE 3.30", "run_in": "the learned potential PET-MAD", "as_run": ["Learned potentials relaxed the crystal again, with its symmetry kept, so the structure and all values here come from their relaxations and not from DFT's. They give no moments and no gap. This is PET-MAD's structure."], "in_general": "Up to four learned potentials, and not DFT, relax the crystal, its elements and its likeliest competing phases: PET-MAD 1.6 and PET-OMATPES, which learned r²SCAN, and PET-OMat and MACE-MPA-0, which learned PBE. The first that suits it gives the values. None has dispersion or tells magnetic orders apart. For nine in ten dense, nonmagnetic crystals, volume was within 1% of r²SCAN's, and energy above competing phases within 25 meV per atom. ASE relaxes each structure, and our own scripts compare their energies. A gas is taken as a solid, with a fixed correction to r²SCAN's gas in the potentials that learned that functional."}, "notes": ["potential | learned from | space group | volume (Å³ per atom) | formation energy (eV per atom) | height above the lowest mixture (meV per atom) | height above the formula's lowest other listed structure (meV per atom)", "Fixed settings of the potentials' relaxations of a crystal and its competing phases, unless a run says otherwise: BFGS moves the atoms and the cell together, in steps of up to 0.15 Å, until the forces are under 0.003 eV/Å or ten energies in a row lie within 0.04 meV per atom. It stops after 300 steps, or fewer in a cell of over 20 atoms, and has then settled only if its energy moved by under 2 meV per atom in the last fifth of those steps."], "structure": {"cell": {"a": 4.554, "c": 7.216}, "sites": [["Mg", "1a", 0, 0, 0], ["Mg", "2d", "1/3", "2/3", 0.3666], ["Sb", "2d", "1/3", "2/3", 0.7721]], "relaxed_in": "r²SCAN+rVV10", "starting_structure": "a measured one from the Crystallography Open Database"}, "values": {"volume_in_a_learned_potential_at_its_own_relaxed_structure_in_Å³_per_atom": 26.1, "formation_energy_in_a_learned_potential_at_its_own_relaxed_structures_in_eV_per_atom": -0.497, "energy_above_competing_phases_in_a_learned_potential_at_its_own_relaxed_structures_in_meV_per_atom": 18}, "notes_on_the_results": {"notes": ["Learned potentials relaxed the crystal again, with its symmetry kept, so the structure and all values here come from their relaxations and not from DFT's. They give no moments and no gap. This is PET-MAD's structure.", "Relaxed Mg₃Sb₂: space group P-3m1, 5 atoms in the primitive cell, 26.10 Å³ per atom, 4.03 g/cm³", "{\"group\": \"P-3m1\", \"cell\": {\"a\": 4.565, \"c\": 7.232}, \"sites\": [[\"Mg\", \"1a\", 0, 0, 0], [\"Mg\", \"2d\", \"1/3\", \"2/3\", 0.3675], [\"Sb\", \"2d\", \"1/3\", \"2/3\", 0.7737]]}", "Neighbours: Mg1 has 6 Sb at 3.10 Å [octahedron, angles 85 to 95°]. Mg2 has 4 Sb (3 at 2.83 and 1 at 2.94 Å) and 3 Mg at 3.26 Å. Sb has 7 Mg (3 at 2.83, 1 at 2.94 and 3 at 3.10 Å).", "PET-MAD | r²SCAN | P-3m1 | 26.10 | −0.497 | −98 | 18", "PET-OMATPES | r²SCAN | P-3m1 | 26.21 | −0.484 | −104 | 30", "PET-OMat | PBE | P-3m1 | 26.54 | −0.351 | −57 | 11", "MACE-MPA-0 | PBE | P-3m1 | 26.96 | −0.359 | −50 | 2", "Each potential's energies are on its own scale. It relaxed the elements too, and the listed phases that were likeliest to compete: 3 compounds of other formulas and one other structure of this formula. In PET-MAD the energy above these competing phases is 18 meV per atom, which is the height above the lowest other listed structure.", "In PET-MAD and PET-OMATPES, the lowest mixture is 69% Mg₅Sb₃ (structure by analogy, space group Pnma) and 31% Mg₆Sb₅ (structure by analogy, space group R-3c), by atoms. In PET-OMat and MACE-MPA-0, it is 80% Mg₅Sb₃ (structure by analogy, space group Pnma) and 20% MgSb (structure by analogy, space group Pbca), by atoms. In each potential, the formula's lowest other listed structure is Mg₃Sb₂ (from the Materials Project, space group Ia-3).", "Relaxing the crystal took 7 steps in PET-MAD, 7 steps in PET-OMATPES (from PET-MAD's result), 14 steps in PET-OMat and 14 steps in MACE-MPA-0."]}, "run_times": {"this_calculation": ["The learned potentials MACE-MPA-0, PET-MAD, PET-OMat and PET-OMATPES, relaxation in each, 9 runs: from 20 s (5 atoms) to 68 s (32 atoms) on 4 vCPUs, summing to 5.8 min."]}}